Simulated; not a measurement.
{"fragment": "CH3CH(CH3)NCCH3", "formula": "C5H10N", "face": "CoSi₂(111)", "about": "Part of a network of reactions for the thermal atomic layer deposition of CoSi2 on itself. The slab was cut from the crystal at rev-vdW-DF2's lattice (a = 5.349 Å), and is 10.7 Å thick, with its lowest 50% of atoms held and Si outermost. In rev-vdW-DF2 it had the lowest surface energy of 18 endings of 9 low-index faces that aren't polar, each in its smallest cell, at chemical potentials midway between those of the film's equilibria with its two neighbouring solids. In rev-vdW-DF2's tests of this slab with Cl, CO and an adatom, a finer k-mesh than the energies' moved an energy of adsorption by up to 0.02 eV (1.6%), a wider cell (where the site was the same) by 0.01 eV (1.2%), and more held layers by 0.09 eV (7.5%), where the percentages are of those energies' mean size.", "method": "Plane-wave PAW DFT. rev-vdW-DF2 made the structures and vibrations, from starts that learned potentials proposed, and r²SCAN+rVV10, optB88-vdW and RPBE are single points on those structures. optB88-vdW is close kin to rev-vdW-DF2, so their agreement shows little, and RPBE has no dispersion, so it binds large fragments too weakly. A star marks what is adsorbed. Each fragment is alone in its cell on a clean face, where a film that grows is crowded and rough. Energies are electronic, with no zero-point energy unless they say so. The slab is Co36Si72, with its lowest 54 atoms held, in a cell of 1.12 nm² by 27.5 Å, with a dipole correction. Its k-mesh is 2×2 shifted for structures and 3×3 shifted for energies, which are extrapolated from a Gaussian smearing of 0.2 eV. Each energy had a search for lower electronic states. rev-vdW-DF2's also tested for a magnet, and the other methods have spin only where it found one. Free molecules and solids were relaxed in rev-vdW-DF2 too, in cells and meshes of their own, and each method has one cutoff for them and the slab. Atoms count as bonded within 1.22 times the sum of their covalent radii plus 0.1 Å, and hollows of different stacking aren't told apart. Wavenumbers are with the slab held still, so by the reduced mass the stretch of a bond to one of its atoms is too low, by up to about half where that atom is much the lighter.", "search": "The learned potential PET-MAD relaxed 112 starts, which were made by docking it at random sites. It then tried 96 changes to the lowest. Another learned potential relaxed 144 more starts. DFT relaxed 3 of the proposed structures.", "known_errors": ["Against 9 binding energies of H, O and small molecules on Ru, Rh and Ir, derived from measurements, the mean absolute error was 0.33 eV (29% of the mean size) in rev-vdW-DF2, 0.49 (43%) in r²SCAN+rVV10, 0.33 (29%) in optB88-vdW and 0.29 (25%) in RPBE. In rev-vdW-DF2, all of them were too strong. RPBE's error is mostly that of NH₃ and two alkanes, which it binds too weakly or not at all. In rev-vdW-DF2, 7 differences between them of over 0.2 eV (0.61 on average) were 25% off, and 100% had the right sign. So rev-vdW-DF2 missed our pass mark (0.2 eV and 25%, with differences under 50% off and 85% right in sign). Trends between faces are barely tested. No measured case had a halogen, a precursor or a large ligand, or was on Mo or a compound.", "A random 75 early fragments were searched again, about three times as hard and from another seed. In rev-vdW-DF2 that found a state over 0.1 eV lower (3% of a mean formation energy) in 6 of them, by at most 0.8 eV. The larger ones among them had had about 50 to 65 starts on PET-MAD, where later ones have 112."], "formation_energy_eV": {"reaction": "5 CH4(g) + NH3(g) → CH3CH(CH3)NCCH3* + 6.5 H2(g)", "rev-vdW-DF2": 3.22, "r²SCAN+rVV10": 3.55, "optB88-vdW": 3.17, "RPBE": 5.13, "range": "1.96 eV, 52% of their mean size (0.38 eV without RPBE)", "signs": "agree"}, "in_rev-vdW-DF2": {"bonded": "C to 1 Co; N to 1 Si", "bonds_to_the_slab_Å": {"C5–Co(s)": [1.93], "N6–Si(s)": [1.83]}, "own_bonds_Å": {"C1–C5": 1.51, "C5–N6": 1.33, "N6–C7": 1.48, "C7–C9": 1.52, "C7–C13": 1.53}, "bader_charge_e": -0.61, "bader_charges_e": {"C1": -0.0, "C5": 0.34, "N6": -1.42, "C7": 0.33, "C9": 0.02, "C13": 0.02}, "work_function_eV": {"clean": 5.15, "with_it": 4.09}, "d_band_centre_of_the_bonded_atoms_when_clean_eV": -1.26, "largest_move_of_a_slab_atom_Å": 0.2, "poses_and_their_eV_above_it_on_the_structures_mesh": [["C to 1 Co; N to 1 Si", 0.0], ["C to 1 Co; N to 1 Si", 0.11]], "structure_Å": "C1 0.00 0.00 2.54; H2 0.88 0.13 3.19; H3 -0.90 0.14 3.17; H4 -0.01 -1.03 2.16; C5 0.00 1.00 1.42; N6 0.03 2.30 1.70; C7 0.17 2.91 3.05; H8 -0.31 2.22 3.76; C9 -0.57 4.24 3.08; H10 -1.63 4.12 2.83; H11 -0.49 4.69 4.08; H12 -0.13 4.95 2.36; C13 1.65 3.07 3.39; H14 2.19 2.11 3.33; H15 2.12 3.77 2.70; H16 1.76 3.46 4.42; Co(s) -0.02 0.70 -0.49; Si(s) 0.00 3.02 0.03"}, "run_times": ["a search for a fragment's poses with the learned potential PET-MAD (124 atoms): 1,720 s on 16 vCPUs (Intel Xeon).", "relaxations with a learned potential, and not DFT (124 atoms): 17 s on one shared H100.", "rev-vdW-DF2 relaxation of a slab, 4 runs (108 to 124 atoms): 32 to 276 s each on 16 vCPUs (AMD EPYC).", "rev-vdW-DF2 single point on a slab, with a search for lower electronic states, 3 runs (108 to 124 atoms): 19 to 245 s each on 16 vCPUs (AMD EPYC).", "r²SCAN+rVV10 single point on a slab, with a search for lower electronic states, 2 runs (108 to 124 atoms): 115 to 172 s each on 16 vCPUs (AMD EPYC).", "optB88-vdW single point on a slab, with a search for lower electronic states, 2 runs (108 to 124 atoms): 45 to 56 s each on 16 vCPUs (AMD EPYC).", "RPBE single point on a slab, with a search for lower electronic states, 2 runs (108 to 124 atoms): 34 to 41 s each on 16 vCPUs (AMD EPYC).", "rev-vdW-DF2 force constants of an adsorbate by finite differences in the DFT code, 3 runs (124 atoms): 476 to 1,885 s each on 16 vCPUs (AMD EPYC, Intel Xeon)."]}